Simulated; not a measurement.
{"formula": "Cu3Ag", "space_group": "P2_1/m", "property": "relaxed structure and formation energy", "method": {"name": "r²SCAN", "program": "dft", "known_error": "On alloys and other crystals with few anions or none in our tests, it missed measured formation enthalpies by 0.05 eV per atom and volumes by 1.5% on average. Its competing phases and elements may have used any of our builds. Put on one zero, their energies agreed within 0.13 meV per atom in nine of ten, but about one magnetic run in fifty ended in another state."}, "notes": ["The hull is built from a list of measured and predicted phases of these elements, in the same method. Most of those were relaxed by a learned potential and then loosely by DFT, which in a few left the potential's cell as it was.", "In our tests the cohesive energies of 22 transition metals missed by 0.4 eV per atom on average, and a compound carries its elements' errors in proportion.", "The states at the Fermi level are averaged over about 0.1 eV.", "A label such as Cu1 counts that element's sites, in the structure's order.", "The formation energy is relative to fcc Cu and fcc Ag."], "caution": "Some of these results are doubtful; see the notes after them.", "structure": {"cell": {"a": 6.933, "b": 2.719, "c": 6.861, "beta": 126.67}, "sites": [["Cu", "2e", 0.0216, 0.25, 0.1623], ["Cu", "2e", 0.3357, 0.25, 0.9762], ["Cu", "2e", 0.6141, 0.25, 0.6937], ["Ag", "2e", 0.7809, 0.25, 0.4178]], "relaxed_in": "r²SCAN", "before_relaxation": {"source": "a calculated one from the Open Quantum Materials Database", "space_group": "P2_1/m", "cell": {"a": 6.477, "b": 2.714, "c": 6.545, "beta": 111.52}, "sites": [["Cu", "2e", 0.0517, 0.25, 0.1728], ["Cu", "2e", 0.32, 0.25, 0.9551], ["Cu", "2e", 0.586, 0.25, 0.701], ["Ag", "2e", 0.7944, 0.25, 0.426]]}}, "values": {"formation_energy_eV_per_atom": 0.085, "energy_above_hull_meV_per_atom": 85, "cohesive_energy_eV_per_atom": 3.55, "band_gap_eV": 0.0, "states_at_fermi_level_per_eV_per_atom": 0.3, "unenhanced_sommerfeld_coefficient_mJ_per_K2_per_mol_of_atoms": 0.72, "density_g_per_cm3": 9.56, "volume_Å3_per_atom": 12.97, "magnetic_order": "none", "dimensions_of_bonding": 3, "is_polar": false, "nearest_neighbours_Å": {"Cu–Cu": 2.47, "Cu–Ag": 2.68}, "neighbours": {"Cu1": "9 Cu at 2.47 to 2.73 Å and 3 Ag (2 at 2.70 and 1 at 3.06 Å)", "Cu2": "8 Cu at 2.47 to 2.72 Å and 3 Ag (2 at 2.68 and 1 at 2.75 Å)", "Cu3": "9 Cu at 2.48 to 2.73 Å and 3 Ag (2 at 2.73 and 1 at 2.74 Å) [anticuboctahedron]", "Ag": "9 Cu at 2.68 to 3.06 Å and 4 Ag (2 at 2.72 and 2 at 2.87 Å)"}, "lowest_mixture_of_other_formulas": [{"formula": "Cu", "share_of_atoms": 0.75}, {"formula": "Ag", "share_of_atoms": 0.25}], "energy_above_that_mixture_meV_per_atom": 85}, "notes_on_the_results": {"notes": ["DFT reaches this structure both by itself and after a learned potential has taken the relaxation's first steps. No distortion of lower symmetry was looked for, except any that an order of spins or orbitals brings, so the crystal may be unstable against one.", "The crystal's relaxation moved far from the starting structure.", "Another structure of this formula, one from OQMD in space group P4/nmm, lies 27 meV per atom below the crystal. That structure has a formation energy of 0.058 eV per atom and 12.9 Å³ per atom, and is listed with 8 atoms in its primitive cell. On its own mesh of k-points, that structure's gap is zero in r²SCAN.", "No lower state came from starting with parallel spins."]}, "run_times": {"relaxation_and_ground_state": ["The learned potential PET-MAD, first guess at the structure, which DFT may not use (8 atoms): 10 s on 4 vCPUs (AMD EPYC).", "r²SCAN single point, 5 runs (8 atoms): from 6 s (294 k-points, light settings) to 30 s (294 k-points, spin-polarised, light settings) on 4 vCPUs, summing to 95 s.", "r²SCAN single point (8 atoms, 864 k-points): 14 s on 16 vCPUs (Intel Xeon).", "r²SCAN relaxation, 4 runs (8 atoms): from 22 s (384 k-points, 6 steps) to 36 s (864 k-points, 8 steps) on 16 vCPUs (Intel Xeon), summing to 1.9 min.", "r²SCAN relaxation (8 atoms, 144 k-points, 5 steps): 17 s on 4 vCPUs (Intel Xeon).", "r²SCAN single point with band energies (8 atoms, 420 k-points, bands at 534 k-points): 16 s on 16 vCPUs (Intel Xeon).", "Together these used 47 vCPU-minutes."]}}